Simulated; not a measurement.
{"formula": "Y12MgCo5", "space_group": "Immm", "property": "Bader charges", "method": {"name": "r²SCAN, with Bader's analysis of the density", "program": "our DFT code", "known_error": "In our tests on over 100 crystals, our DFT code's and VASP's mean charges of an element differed by 0.01 e in the median, and by about 0.3 e at most, in perchlorates, where our DFT code's match a calculation with all the electrons."}, "notes": ["Sites are numbered by element in the order of the structure's list, and are given only where an element's atoms differ by 0.05 e or more.", "A Bader charge is not an oxidation state: in a salt it's usually smaller, and in an alloy it also counts how the atoms share the space.", "Our own script averages the atoms' charges, and gives any maximum of the density on a bond between two like atoms of a non-metal or metalloid to those atoms.", "Electrons between the atoms, as in an electride, count as an atom's unless the density has a maximum there.", "The remaining notes are on the crystal's structure and ground state.", "r²SCAN puts the magnetic metals Cr, Fe and Co too low in energy beside many of their compounds, so one that has been made can seem unstable, most of all where that element is among its competing phases.", "r²SCAN can give a metal moments that are too large, or that the real one lacks, and can choose the wrong order."], "caution": "Some of these results are doubtful; see the notes after them.", "structure": {"cell": {"a": 9.506, "b": 9.584, "c": 9.994}, "sites": [["Y", "8l", 0, 0.1964, 0.2894], ["Y", "8m", 0.3041, 0, 0.1841], ["Y", "8n", 0.2115, 0.3182, 0], ["Mg", "2a", 0, 0, 0], ["Co", "2c", 0.5, 0.5, 0], ["Co", "4h", 0, 0.3823, 0.5], ["Co", "4j", 0.5, 0, 0.3919]], "relaxed_in": "r²SCAN", "starting_structure": "a calculated one from the Alexandria database"}, "values": {"mean_charges_e": {"Y": null, "Mg": -1.53, "Co": -2.05}, "charges_of_unlike_sites_e": {"Co1": -2.47, "Co2": -1.93, "Co3": -1.97}, "mean_basin_volumes_Å3": {"Y": 21.7, "Mg": 39.3, "Co": 28.6}, "electrons_outside_the_atoms_per_formula_unit": null}, "ground_state": {"method": "r²SCAN", "program": "our DFT code", "energy_above_hull_meV_per_atom": 7, "magnetic_order": "antiferromagnetic"}, "notes_on_the_results": {"notes": ["The density has maxima away from the nuclei, whose 1.22 electrons per formula unit belong to no atom.", "Some are so faint that a small change of the density could remove them. Y has +1.08 e with them and about +0.98 without, so its charge is not settled.", "The basins leave out 3% of the cell, where the density is under 0.001 electrons per bohr³ or belongs to no atom."]}, "run_times": {"this_property": ["Our DFT code, r²SCAN single point with Bader charges (36 atoms, 96 k-points, spin-polarised): 5.0 min on 16 vCPUs (AMD EPYC)."]}}